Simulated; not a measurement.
{"material": "Mn₅Ge₃ on β-Ga₂O₃(001)", "family": "contacts to zinc oxide and gallium oxide", "design": {"semiconductor": "beta-Ga2O3", "face": "(001)", "contact": "Mn5Ge3"}, "method": "Our DFT code. The contact is strained by up to 7% to fit the semiconductor's face, in up to eight orientations. For each, the learned potential PET-MAD searches where the two crystals end and how their outer atoms lie. Cells are ranked by its interface energy plus its energy for straining 1 nm of the contact. The lowest four, of those within 0.4 J/m² of the lowest, are relaxed in r²SCAN with PAW at 480 eV. Each alternates semiconductor and contact, with no vacuum and two interfaces, which are searched separately. Unless the face is polar, its barrier is the mean of the two. The electrostatic potential in the semiconductor's middle places the bulk's HSE06 band edges against r²SCAN's Fermi level, and the result is the mean over the cells. A cell's k-mesh is shifted to leave out the zone's centre and its other high-symmetry points, so that r²SCAN's narrow gap holds the Fermi level back less. VASP supplied the edges' small steps from the k-mesh to the true extrema, and the valence edge's rise by spin–orbit coupling.", "check_against_measurements": {"summary": "This method failed its comparison with measurements on such contacts. Against published electron barriers of 28 contacts on ZnO and β-Ga₂O₃, it was 0.57 eV off (root mean square), and 0.28 eV too low on average. The difference between two contacts was 0.75 eV off, which is worse than the 0.25 eV of predicting none, as it makes barriers vary with the metal far more than measured ones do. Compounds and interface energies are unchecked. That comparison came before the search was made to favour stoichiometric faces, and a rerun of most of its cases was still worse than predicting none. The calculated gaps of ZnO and β-Ga₂O₃ are only 2.50 and 4.19 eV, against a measured 3.35 (as quoted in Allen's thesis, University of Canterbury, 2008) and 4.88 (as quoted by Mock et al., Physical Review B 96, 245205, 2017), so hole barriers are probably too low. So these values are this method's, and aren't known to be a real contact's.", "properties": {}}, "no_result": "1 of its 1 cells gave no result, as their electrons didn't reach self-consistency, their distances or energies were impossible, or their runs were lost.", "run_times": ["structure search with the learned potential PET-MAD (245 atoms): 1,905 s on 16 vCPUs (AMD EPYC)."]}